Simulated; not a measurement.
{"formula": "BaLaCuSi3", "space_group": "Fmmm", "property": "plasma frequency and Fermi velocity", "method": {"name": "r²SCAN", "program": "The DFT code and BoltzTraP2 26.3.1", "known_error": "In our tests on 28 metals, its plasma frequencies missed the measured ones by 13% in the median and were mostly too high, most of all in the magnets Fe and FeSn, at 1.7 and 2.6 times the measured."}, "notes": ["BoltzTraP2 interpolated the bands from 365 irreducible k-points. The sums over the Fermi surface are at 300 K, without spin–orbit coupling. The plasma frequency is Drude's, unscreened. All electrons are taken to have one mean free path λ, which isn't calculated. Correlations that make electrons heavier are left out."], "values": {"plasma_frequency_eV": 2.3, "rms_fermi_velocity_1e5_m_per_s": 3.29, "resistivity_times_mean_free_path_1e-16_ohm_m2": 32.5, "lowest_plasma_frequency_eV": 1.8, "highest_plasma_frequency_eV": 2.63, "resistivity_times_mean_free_path_along_best_axis_1e-16_ohm_m2": 24.7, "resistivity_times_mean_free_path_along_worst_axis_1e-16_ohm_m2": 50.8}, "structure": {"cell": {"a": 8.297, "b": 9.47, "c": 14.236}, "sites": [["Ba", "8h", 0, 0.2467, 0], ["La", "8f", 0.25, 0.25, 0.25], ["Cu", "8i", 0, 0, 0.3328], ["Si", "8i", 0, 0, 0.1721], ["Si", "16n", 0.2476, 0, 0.4124]], "relaxed_in": "r²SCAN", "starting_structure": "a calculated one from the Open Quantum Materials Database"}, "ground_state": {"method": "r²SCAN", "program": "dft", "energy_above_hull_meV_per_atom": 54, "magnetic_order": "none"}, "notes_on_the_results": {"notes": ["The plasma frequency is 2.63 eV along a, 2.38 along c and 1.80 along b, with a root mean square of 2.30. On their own k-mesh, these sums have 0.43 states per eV and atom at the Fermi level.", "The resistivity times λ is 24.7 × 10⁻¹⁶ Ω m² along a, 31.2 along c and 50.8 along b, with a harmonic mean of 32.5."]}, "run_times": {"this_property": ["r²SCAN single point with band energies, 5 runs (12 atoms, 189 k-points): from 14 s (bands at 58 k-points) to 47 s (bands at 320 k-points) on 16 vCPUs, summing to 2.1 min.", "BoltzTraP2, band interpolation and Boltzmann transport, 3 runs (12 atoms, 5 bands): from 3 s (58 irreducible k-points) to 4 s (365 irreducible k-points) on 4 vCPUs (AMD EPYC), summing to 11 s.", "Together these used 34 vCPU-minutes."]}}